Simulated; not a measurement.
{"formula": "LaNiRhGaSn", "space_group": "P4/nmm", "property": "Bader charges", "method": {"name": "r²SCAN, with Bader's analysis of the density", "program": "our DFT code", "known_error": "In our tests on over 100 crystals, our DFT code's and VASP's mean charges of an element differed by 0.01 e in the median, and by about 0.3 e at most, in perchlorates, where our DFT code's match a calculation with all the electrons."}, "notes": ["A Bader charge is not an oxidation state: in a salt it's usually smaller, and in an alloy it also counts how the atoms share the space.", "Our own script averages the atoms' charges, and gives any maximum of the density on a bond between two like atoms of a non-metal or metalloid to those atoms.", "Electrons between the atoms, as in an electride, count as an atom's unless the density has a maximum there.", "The values leave out spin–orbit coupling."], "values": {"mean_charges_e": {"La": 1.55, "Ni": -0.72, "Rh": -0.78, "Ga": -0.13, "Sn": 0.08}, "mean_basin_volumes_Å3": {"La": 21.7, "Ni": 17.0, "Rh": 20.7, "Ga": 17.2, "Sn": 20.9}}, "structure": {"origin_choice": 2, "cell": {"a": 4.366, "c": 10.233}, "sites": [["La", "2c", 0.25, 0.25, 0.264], ["Ni", "2c", 0.25, 0.25, 0.6091], ["Rh", "2a", 0.75, 0.25, 0], ["Ga", "2b", 0.75, 0.25, 0.5], ["Sn", "2c", 0.25, 0.25, 0.8577]], "relaxed_in": "r²SCAN", "starting_structure": "a calculated one from the Open Quantum Materials Database"}, "ground_state": {"method": "r²SCAN", "program": "our DFT code", "energy_above_hull_meV_per_atom": 41, "magnetic_order": "none"}, "run_times": {"this_property": ["Our DFT code, r²SCAN single point with Bader charges (10 atoms, 432 k-points): 28 s on 4 vCPUs (AMD EPYC)."]}}